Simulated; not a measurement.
{"formula": "AgPdO2", "space_group": "Pmna", "property": "orbital make-up of the electronic states", "method": {"name": "r²SCAN, with Löwdin's projections of the states", "program": "our DFT code", "known_error": "In our tests on 61 crystals, our DFT code and VASP agreed within 0.05 eV on a centre and 1 point on a share nine times in ten, but another choice of orbitals often changes a share by 10 to 60% of itself, and typically moves a centre by 0.1 eV, or by 0.3 for an early metal's d and 0.7 for a metal's p."}, "notes": ["Our DFT code projects the states on free atoms' orbitals, made orthogonal by Löwdin's method, and our own script averages over energy, so counts and shares are approximate.", "A shell's centre is the mean energy of the middle 80% of its filled states, over all its element's atoms, and its marks are the means around their 10% and 90% points. Its count includes its share of the bonds, so a formally empty shell has one too.", "What a shell has below the lowest energy that is counted, as in the 2s bands of N, O and F, is left out, so its count can be short.", "Energies are from the valence-band top, and states are counted down to −12 eV. A shell may have gaps between its marks, so its centre is a mean and needn't be a level. Weight in a distant band can pull a mark far out, and the centre too.", "The shares of the highest filled and the lowest empty state are means over any states that are degenerate with them. Those within 0.3 eV can differ, since a flatter band nearby can outweigh that state.", "The rest of the states lies in shells that aren't named, such as most elements' outer s, or in no orbital, as between the atoms. Most metals' empty p shells aren't projected on, so their neighbours' counts and shares take in part of that weight.", "The remaining notes are on the crystal's structure and ground state.", "r²SCAN can choose the wrong magnetic order, or give one to a crystal that really has none."], "caution": "The crystal's structure or ground state is in some doubt; see the notes after the results.", "structure": {"cell": {"a": 5.464, "b": 4.463, "c": 4.418}, "sites": [["Ag", "2a", 0, 0, 0], ["Pd", "2c", 0.5, 0.5, 0], ["O", "4g", 0.25, 0.2763, 0.25]], "relaxed_in": "r²SCAN", "starting_structure": "a calculated one from the Alexandria database"}, "values": {"filled_shells": {"Ag 4d": {"electrons_per_atom": 9.4, "centre_eV": -3.86, "lower_mark_eV": -6.1, "upper_mark_eV": -2.0}, "Pd 4d": {"electrons_per_atom": 8.5, "centre_eV": -2.45, "lower_mark_eV": -6.1, "upper_mark_eV": -0.8}, "O 2p": {"electrons_per_atom": 4.9, "centre_eV": -4.48, "lower_mark_eV": -6.7, "upper_mark_eV": -1.0}}, "shares_within_0.3_eV_of_the_valence_band_top_percent": {"O 2p": 44, "Ag 4d": 26, "Pd 4d": 24, "the rest": 6}, "shares_within_0.3_eV_of_the_conduction_band_bottom_percent": {"O 2p": 46, "Ag 4d": 35, "Pd 4d": 12, "the rest": 7}, "shares_of_the_highest_filled_state_percent": {"O 2p": 51, "Ag 4d": 28, "Pd 4d": 17, "the rest": 4}, "shares_of_the_lowest_empty_state_percent": {"O 2p": 39, "Ag 4d": 37, "Pd 4d": 14, "the rest": 10}}, "ground_state": {"method": "r²SCAN", "program": "our DFT code", "energy_above_hull_meV_per_atom": 52, "magnetic_order": "antiferromagnetic"}, "notes_on_the_results": {"notes": ["The remaining notes are on the crystal's structure and ground state.", "The crystal lies 52 meV per atom above another structure of this formula, one from the Materials Project in space group P2/m.", "In r²SCAN, a gap as narrow as this crystal's is often half the real one, or less."]}, "run_times": {"this_property": ["Our DFT code, r²SCAN single point with density of states (16 atoms, 168 k-points, 910-point k-mesh for the density of states, spin-polarised): 23 s on 16 vCPUs (AMD EPYC)."]}}